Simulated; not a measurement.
{"formula": "Ba2NdMoO6", "space_group": "P-1", "property": "magnetic ground state among collinear orders", "method": {"name": "r²SCAN+U (U = 2.7 eV on Mo)", "program": "our DFT code", "known_error": "On oxides and halides with a U in our tests, it told rightly whether a magnet has a net moment or is an antiferromagnet in 158 of 184, missed measured ordered moments by 0.3 μB on average, and gave an order to 10 of 11 that really have none. Its competing phases and elements may have used one too. Put on one zero, their energies agreed within 0.13 meV per atom in nine of ten, but about one magnetic run in fifty ended in another state."}, "notes": ["The moments are spins alone, and a site's is that within a sphere whose radius is about 0.4 of its atom's shortest bond. That holds only a third to three quarters of a 4d or 5d ion's spin.", "The crystal's structure is within 0.1 Å of space group C2/m.", "Nd is calculated as trivalent, with its 4f electrons held in the core, so their moment and levels are left out. Its PAW file is pslibrary's, regenerated with an added f projector that was set by agreement with VASP.", "The gap in r²SCAN+U may be too narrow, but a U on Mo or W can also open a gap in a crystal that is really a metal.", "A U can give moments to a compound with one d electron that really has none, as it does the metal SrVO₃, and VO₂, whose ions really pair."], "caution": "Some of these results are doubtful; see the notes after them.", "structure": {"cell": {"a": 6.042, "b": 6.007, "c": 6.081, "alpha": 59.7, "beta": 59.82, "gamma": 88.65}, "sites": [["Ba", "2i", 0.2591, 0.7552, 0.4929], ["Nd", "1a", 0, 0, 0], ["Mo", "1e", 0.5, 0.5, 0], ["O", "2i", 0.2177, 0.6636, 0.055], ["O", "2i", 0.3013, 0.2394, 0.4643], ["O", "2i", 0.3039, 0.2341, -0.0021]], "relaxed_in": "r²SCAN+U (U = 2.7 eV on Mo)", "starting_structure": "a measured one from the Crystallography Open Database"}, "values": {"magnetic_order_without_4f_moments": "antiferromagnetic", "kind_of_order_is_decided_in_this_method": true, "net_moment_without_4f_moments_μB_per_formula_unit": 0.0, "site_moments_without_4f_moments_μB": {"Mo": [0.52, -0.52]}, "list_of_orders": [{"order": "the ground state's order (spins opposed in all of the Mo–Mo pairs at 6.00 Å, 1/3 at 6.04 Å, all at 6.08 Å and all at 6.12 Å)", "energy_meV_per_magnetic_atom": -12.7}, {"order": "spins opposed in none of the Mo–Mo pairs at 6.00 Å, 2/3 at 6.04 Å, all at 6.08 Å and all at 6.12 Å", "energy_meV_per_magnetic_atom": -12.0}, {"order": "spins opposed in all of the Mo–Mo pairs at 6.00 Å, 1/3 at 6.04 Å, all at 6.08 Å and none at 6.12 Å", "energy_meV_per_magnetic_atom": -7.8}, {"order": "spins opposed in none of the Mo–Mo pairs at 6.00 Å, 2/3 at 6.04 Å, all at 6.08 Å and none at 6.12 Å", "energy_meV_per_magnetic_atom": -7.5}, {"order": "parallel spins", "energy_meV_per_magnetic_atom": 0}]}, "measured": ["The measured magnetic order is antiferromagnetic, with both Nd and Mo moments ordered, at low temperature (quoted by Collins and Cussen, Journal of Solid State Chemistry, 2013). The calculation holds the 4f electrons of Nd in the core, and so leaves out their moments.", "A real order can be non-collinear, or repeat over a longer distance than any of the few arrangements that are calculated."], "ground_state": {"method": "r²SCAN+U", "program": "our DFT code", "energy_above_hull_meV_per_atom": 4}, "notes_on_the_results": {"notes": ["By their coarse meshes of k-points, the list's energies can be several meV off.", "Spins are opposed in half of the Mo–Mo pairs at 6.01 Å and in half at 6.04 Å. The spins form alternating (111) layers, 4.3 Å apart.", "This is the lowest state found from nine collinear starts. The list's distances and energies, per Mo, are from rougher runs with fewer k-points, on the structure relaxed from parallel spins. With the two compared states relaxed and with the full k-points, this state lies 13.2 meV per Mo below parallel spins. The list leaves out further states, from −5.6 up.", "The electrons with a U may settle in several states, and this is the lowest that a search found in this cell."]}}